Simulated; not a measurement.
{"material": "amorphous Ga₁O₁.₂₉N₀.₁₄ on Si", "family": "amorphous insulators on silicon, germanium and other cubic channels", "design": {"channel": "Si", "host": "Ga", "guest": null, "share": 0.3, "nitrogen": 0.1}, "what": "one periodic stack of amorphous Ga₁O₁.₂₉N₀.₁₄ and Si(001), with two interfaces", "formula": "Ga58N10O88Si88", "method": "A stack is periodic, with two abrupt interfaces on Si(001), and has no native oxide, interlayer, hydrogen or fixed charge. The insulator has just enough extra anions to take the electrons of the faces' cut bonds. The insulator was melted and quenched between the faces by the learned potential PET-MAD, with every mass set to 25 u, under restraints that keep the channel whole, its back bonds free of anions, the anions apart and the film unpolarised. Then r²SCAN relaxed it for up to about eight steps at one k-point, with the channel's inner planes held, and lined up the two sides by the potentials at their atoms. The insulator's edges are medians over 6 cells of the glass alone, which PET-MAD quenched and r²SCAN relaxed. They are from PBE0 with 1/ε∞ of exact exchange, in one snapshot of PET-MAD's zero-point and 300 K vibrations. The channel's edges are HSE06's at r²SCAN's lattice, with the valence edge raised as spin–orbit coupling raises r²SCAN's. The code is our DFT code, but for the channel's lattice and spin–orbit shift and the glass's ε∞, which are VASP's.", "check_against_measurements": {"summary": "This method failed its check, against internal photoemission from one group on 12 channels and photoemission from seven groups on silicon. Between channels, a change in the insulator's conduction edge over the channel's valence edge was 0.68 eV off (root mean square), where 0.5 was allowed and predicting no change gives 0.70. A change of insulator was 0.69 eV off for electrons, against 0.64, and 0.87 for holes, against 0.92. Without silica, both were about twice as far off as predicting no change. Against internal photoemission, the conduction edges of insulators other than silica lay 0.5 eV too low on silicon, on average, and 0.5 eV too high on germanium. Barriers for holes were 0.7 eV too high on average, and Al₂O₃'s and HfO₂'s on silicon 0.9 to 2.3 eV too high. Nine of the alloy channels weren't compared, SiGe among them. The channel's gap, which the barrier for electrons subtracts, is unchecked, as are the density, the permittivity and the bonds.", "properties": {}}, "caveats": ["The potential feels no long-range field, and it sets where the ions near the interface end up, and so the interface's dipole. Melting eight pairs again in r²SCAN moved their mean barriers by up to 0.7 eV, and the standard errors leave that out.", "A stack has a gap if r²SCAN gives it over 0.3 eV at its one k-point. The others are averaged in, and the mean is unsound if they are the majority.", "By our own rule, a cell is partly crystallised if its cations' strongest Bragg peak is over half a perfect crystal's. Glassy ones have 0.15 to 0.4 of it, and some lie between.", "The hybrid's gaps of these glasses can miss those of real films by about 2 eV either way. Silica's is 9.9 eV against a measured 8.9 (Afanas'ev and Stesmans, 2000)."], "this_stack": {"electron_barrier_ev": null, "hole_barrier_ev": null, "r2scan_gap_at_one_k_point_ev": 0.028}, "mean_of_all_stacks": {"electron_barrier_ev": null, "hole_barrier_ev": null, "percent_with_a_gap": 10.0}, "partly_crystallised": false, "strongest_bragg_peak_of_the_cations": 0.254, "mean_atom_of_the_channel_faces": {"bonds_to_insulator_anions": 2.0, "bonds_to_insulator_cations": 0.062, "bonds_along_the_face": 0.0, "share_with_under_four_bonds": 0.0}, "largest_force_left_ev_angstrom": 0.143, "quench_ps": 14.7, "structure_from_learned_potential": {"lattice_angstrom": [[10.88, 0.0, 0.0], [0.0, 10.88, 0.0], [0.0, 0.0, 32.91]], "sites_fractional": [["Si", 0.0331, 0.0272, 0.4169], ["Si", 0.2393, 0.2398, 0.4172], ["Si", 0.0223, 0.517, 0.4214], ["Si", 0.2103, 0.7342, 0.4182], ["Si", 0.5184, 0.0149, 0.4091], ["Si", 0.7196, 0.2299, 0.4117], ["Si", 0.5232, 0.5266, 0.4135], ["Si", 0.7253, 0.752, 0.4145], ["Si", 0.1272, 0.3807, 0.3754], ["Si", 0.3711, 0.1274, 0.3726], ["Si", 0.1179, 0.8741, 0.3726], ["Si", 0.3683, 0.6325, 0.3763], ["Si", 0.6237, 0.3802, 0.3713], ["Si", 0.8789, 0.1274, 0.3754], ["Si", 0.6218, 0.8749, 0.3675], ["Si", 0.876, 0.6276, 0.3783], ["Si", 0.0012, 0.2542, 0.3327], ["Si", 0.2489, 0.9976, 0.3315], ["Si", 0.9939, 0.7491, 0.3319], ["Si", 0.2526, 0.5013, 0.3326], ["Si", 0.4968, 0.2521, 0.3308], ["Si", 0.7563, 0.0023, 0.331], ["Si", 0.4935, 0.7472, 0.3304], ["Si", 0.7552, 0.5043, 0.3323], ["Si", 0.125, 0.125, 0.2893], ["Si", 0.375, 0.375, 0.2893], ["Si", 0.125, 0.625, 0.2893], ["Si", 0.375, 0.875, 0.2893], ["Si", 0.625, 0.125, 0.2893], ["Si", 0.875, 0.375, 0.2893], ["Si", 0.625, 0.625, 0.2893], ["Si", 0.875, 0.875, 0.2893], ["Si", 0.0, 0.0, 0.2479], ["Si", 0.25, 0.25, 0.2479], ["Si", 0.0, 0.5, 0.2479], ["Si", 0.25, 0.75, 0.2479], ["Si", 0.5, 0.0, 0.2479], ["Si", 0.75, 0.25, 0.2479], ["Si", 0.5, 0.5, 0.2479], ["Si", 0.75, 0.75, 0.2479], ["Si", 0.125, 0.375, 0.2066], ["Si", 0.375, 0.125, 0.2066], ["Si", 0.125, 0.875, 0.2066], ["Si", 0.375, 0.625, 0.2066], ["Si", 0.625, 0.375, 0.2066], ["Si", 0.875, 0.125, 0.2066], ["Si", 0.625, 0.875, 0.2066], ["Si", 0.875, 0.625, 0.2066], ["Si", 0.0, 0.25, 0.1653], ["Si", 0.25, 0.0, 0.1653], ["Si", 0.0, 0.75, 0.1653], ["Si", 0.25, 0.5, 0.1653], ["Si", 0.5, 0.25, 0.1653], ["Si", 0.75, 0.0, 0.1653], ["Si", 0.5, 0.75, 0.1653], ["Si", 0.75, 0.5, 0.1653], ["Si", 0.125, 0.125, 0.124], ["Si", 0.375, 0.375, 0.124], ["Si", 0.125, 0.625, 0.124], ["Si", 0.375, 0.875, 0.124], ["Si", 0.625, 0.125, 0.124], ["Si", 0.875, 0.375, 0.124], ["Si", 0.625, 0.625, 0.124], ["Si", 0.875, 0.875, 0.124], ["Si", 0.0017, 0.0034, 0.0822], ["Si", 0.2483, 0.251, 0.0806], ["Si", 0.003, 0.5015, 0.081], ["Si", 0.2526, 0.7449, 0.082], ["Si", 0.5061, 0.9989, 0.0812], ["Si", 0.7547, 0.241, 0.0818], ["Si", 0.5028, 0.4977, 0.0815], ["Si", 0.7465, 0.7506, 0.0826], ["Si", 0.1288, 0.3806, 0.0362], ["Si", 0.3792, 0.1246, 0.0413], ["Si", 0.1277, 0.8755, 0.0436], ["Si", 0.38, 0.6235, 0.0383], ["Si", 0.6245, 0.3609, 0.0423], ["Si", 0.8832, 0.1243, 0.0366], ["Si", 0.6342, 0.8758, 0.0374], ["Si", 0.87, 0.6266, 0.0421], ["Si", 0.9761, 0.2855, 0.9947], ["Si", 0.2671, 0.9853, 0.0018], ["Si", 0.9882, 0.7649, 0.003], ["Si", 0.2863, 0.4755, 0.9939], ["Si", 0.4867, 0.2577, 0.9959], ["Si", 0.7894, 0.9708, 0.9943], ["Si", 0.4778, 0.777, 0.9982], ["Si", 0.758, 0.4784, 0.0037], ["Ga", 0.9731, 0.3609, 0.6773], ["Ga", 0.7738, 0.5026, 0.6348], ["O", 0.5306, 0.2008, 0.9531], ["O", 0.0469, 0.7806, 0.8941], ["O", 0.4668, 0.3719, 0.7918], ["O", 0.9166, 0.2729, 0.8636], ["Ga", 0.6301, 0.626, 0.7159], ["N", 0.5249, 0.7694, 0.7382], ["O", 0.0067, 0.8115, 0.6047], ["Ga", 0.2781, 0.8887, 0.6658], ["O", 0.3005, 0.2941, 0.4579], ["O", 0.2596, 0.5217, 0.9459], ["O", 0.3057, 0.7153, 0.6711], ["O", 0.9596, 0.4927, 0.8109], ["O", 0.4478, 0.6261, 0.8167], ["Ga", 0.381, 0.6401, 0.5408], ["Ga", 0.067, 0.0903, 0.799], ["Ga", 0.3144, 0.6066, 0.6268], ["O", 0.6586, 0.1768, 0.7995], ["O", 0.6658, 0.0131, 0.7304], ["Ga", 0.1601, 0.7781, 0.5816], ["Ga", 0.4, 0.0181, 0.8601], ["O", 0.8128, 0.9263, 0.8806], ["Ga", 0.4938, 0.1957, 0.7937], ["N", 0.9006, 0.8687, 0.9753], ["O", 0.3954, 0.181, 0.8426], ["O", 0.4697, 0.2521, 0.6384], ["O", 0.9635, 0.5174, 0.6559], ["Ga", 0.044, 0.0798, 0.6966], ["Ga", 0.5, 0.9581, 0.7262], ["Ga", 0.3689, 0.292, 0.5925], ["O", 0.7419, 0.286, 0.456], ["O", 0.6275, 0.6369, 0.4333], ["Ga", 0.1383, 0.6539, 0.9264], ["Ga", 0.7639, 0.0087, 0.6845], ["O", 0.1667, 0.9569, 0.8162], ["Ga", 0.7648, 0.2924, 0.8326], ["Ga", 0.3831, 0.3895, 0.4952], ["O", 0.1929, 0.066, 0.9685], ["O", 0.4886, 0.4812, 0.4595], ["O", 0.2325, 0.1866, 0.5924], ["O", 0.507, 0.9713, 0.9004], ["O", 0.9035, 0.0571, 0.8101], ["O", 0.4063, 0.6898, 0.5915], ["O", 0.0557, 0.5197, 0.8944], ["O", 0.6764, 0.0957, 0.6452], ["Ga", 0.9015, 0.5906, 0.7084], ["N", 0.2898, 0.7242, 0.8981], ["O", 0.7117, 0.168, 0.878], ["O", 0.764, 0.4409, 0.5227], ["Ga", 0.5065, 0.0878, 0.6367], ["O", 0.0068, 0.59, 0.5349], ["O", 0.7559, 0.8439, 0.4515], ["O", 0.3458, 0.0122, 0.5193], ["O", 0.6263, 0.442, 0.6121], ["Ga", 0.3745, 0.8779, 0.4849], ["Ga", 0.5323, 0.4852, 0.8334], ["O", 0.2816, 0.5151, 0.516], ["O", 0.9256, 0.1257, 0.6068], ["Ga", 0.0028, 0.3611, 0.7793], ["O", 0.966, 0.4412, 0.4596], ["Ga", 0.7782, 0.2121, 0.6196], ["Ga", 0.7677, 0.1199, 0.5339], ["O", 0.667, 0.5219, 0.9684], ["O", 0.2914, 0.861, 0.7317], ["N", 0.4005, 0.0863, 0.7597], ["Ga", 0.2943, 0.9513, 0.7783], ["Ga", 0.0255, 0.3471, 0.8998], ["N", 0.4592, 0.2889, 0.5394], ["O", 0.6309, 0.0359, 0.514], ["Ga", 0.7994, 0.5816, 0.8035], ["O", 0.7701, 0.5898, 0.7494], ["Ga", 0.7923, 0.1195, 0.7665], ["Ga", 0.9961, 0.035, 0.5113], ["O", 0.5136, 0.7289, 0.9503], ["O", 0.3073, 0.3209, 0.7177], ["O", 0.9097, 0.194, 0.5115], ["Ga", 0.8629, 0.344, 0.4881], ["Ga", 0.9269, 0.9566, 0.5918], ["Ga", 0.1501, 0.1047, 0.9179], ["O", 0.0242, 0.2595, 0.9483], ["Ga", 0.0172, 0.5311, 0.5973], ["O", 0.2563, 0.8962, 0.6083], ["O", 0.7556, 0.6844, 0.9048], ["N", 0.1214, 0.6238, 0.4431], ["Ga", 0.2552, 0.292, 0.8422], ["Ga", 0.6141, 0.391, 0.5551], ["Ga", 0.7387, 0.8756, 0.5055], ["Ga", 0.523, 0.7702, 0.7971], ["O", 0.5306, 0.5303, 0.5347], ["O", 0.5162, 0.5193, 0.8908], ["Ga", 0.0721, 0.2215, 0.6071], ["Ga", 0.837, 0.5904, 0.537], ["O", 0.4623, 0.7398, 0.5018], ["Ga", 0.2677, 0.0248, 0.5711], ["Ga", 0.6249, 0.6151, 0.9264], ["O", 0.0693, 0.2248, 0.6668], ["Ga", 0.1853, 0.8333, 0.8617], ["O", 0.433, 0.9773, 0.6731], ["O", 0.1326, 0.0792, 0.7441], ["O", 0.2603, 0.976, 0.8909], ["O", 0.3548, 0.4423, 0.6228], ["O", 0.9937, 0.9737, 0.4608], ["Ga", 0.2584, 0.1999, 0.7494], ["Ga", 0.7665, 0.7788, 0.8605], ["Ga", 0.4864, 0.109, 0.5326], ["N", 0.8504, 0.9624, 0.5396], ["Ga", 0.5865, 0.6242, 0.4919], ["O", 0.7493, 0.6178, 0.6752], ["Ga", 0.3896, 0.8488, 0.9256], ["O", 0.8123, 0.3352, 0.6554], ["Ga", 0.8666, 0.0917, 0.8686], ["O", 0.9875, 0.7319, 0.7077], ["O", 0.9838, 0.4326, 0.7279], ["O", 0.1101, 0.9453, 0.671], ["Ga", 0.6193, 0.0976, 0.9207], ["O", 0.1346, 0.1348, 0.4278], ["O", 0.8906, 0.7025, 0.8307], ["O", 0.3869, 0.3672, 0.9856], ["O", 0.7345, 0.0338, 0.9541], ["O", 0.4814, 0.9502, 0.4503], ["N", 0.1486, 0.2566, 0.7967], ["O", 0.0712, 0.6747, 0.9751], ["O", 0.8529, 0.9161, 0.6491], ["O", 0.0957, 0.0087, 0.5554], ["Ga", 0.3527, 0.5585, 0.8982], ["Ga", 0.1412, 0.6146, 0.501], ["Ga", 0.9334, 0.8891, 0.9199], ["O", 0.4463, 0.06, 0.5862], ["O", 0.0248, 0.3674, 0.5895], ["O", 0.8494, 0.5817, 0.5923], ["O", 0.6676, 0.7298, 0.8191], ["N", 0.3697, 0.8829, 0.981], ["Ga", 0.0201, 0.6097, 0.8473], ["O", 0.1741, 0.2531, 0.8895], ["O", 0.2527, 0.8299, 0.4522], ["O", 0.7044, 0.2346, 0.5698], ["Ga", 0.283, 0.5881, 0.8094], ["O", 0.2956, 0.4614, 0.8502], ["O", 0.2196, 0.744, 0.5308], ["Ga", 0.3629, 0.7036, 0.7237], ["O", 0.6193, 0.1216, 0.4187], ["O", 0.1591, 0.6892, 0.8254], ["Ga", 0.9889, 0.818, 0.6622], ["O", 0.8834, 0.0903, 0.7162], ["O", 0.8541, 0.2779, 0.7814], ["O", 0.0036, 0.0396, 0.9001], ["O", 0.6999, 0.4548, 0.8293], ["Ga", 0.4055, 0.4358, 0.7395], ["O", 0.4118, 0.8916, 0.8188], ["O", 0.2968, 0.5701, 0.7539], ["O", 0.8669, 0.3869, 0.9865], ["N", 0.5084, 0.5087, 0.701], ["O", 0.1562, 0.623, 0.6069], ["Ga", 0.5042, 0.4172, 0.6524], ["O", 0.7253, 0.704, 0.5167]]}, "structure_after_r2scan": {"lattice_angstrom": [[10.88, 0.0, 0.0], [0.0, 10.88, 0.0], [0.0, 0.0, 32.91]], "sites_fractional": [["Si", 0.0332, 0.0279, 0.4164], ["Si", 0.2393, 0.2386, 0.4163], ["Si", 0.0213, 0.5159, 0.4208], ["Si", 0.2115, 0.7329, 0.418], ["Si", 0.5187, 0.0133, 0.4085], ["Si", 0.7189, 0.2283, 0.4118], ["Si", 0.5235, 0.5262, 0.4133], ["Si", 0.7252, 0.751, 0.4134], ["Si", 0.1266, 0.38, 0.3752], ["Si", 0.371, 0.1263, 0.3724], ["Si", 0.1185, 0.8741, 0.3728], ["Si", 0.3684, 0.6315, 0.3766], ["Si", 0.624, 0.3797, 0.3715], ["Si", 0.879, 0.1274, 0.3754], ["Si", 0.6219, 0.8742, 0.3668], ["Si", 0.8761, 0.6274, 0.3782], ["Si", 0.0012, 0.2534, 0.3325], ["Si", 0.2488, 0.9972, 0.3314], ["Si", 0.9946, 0.7493, 0.332], ["Si", 0.2521, 0.5009, 0.3325], ["Si", 0.4969, 0.2515, 0.331], ["Si", 0.7565, 0.0024, 0.331], ["Si", 0.4933, 0.7463, 0.3303], ["Si", 0.7547, 0.504, 0.3323], ["Si", 0.125, 0.125, 0.2893], ["Si", 0.375, 0.375, 0.2893], ["Si", 0.125, 0.625, 0.2893], ["Si", 0.375, 0.875, 0.2893], ["Si", 0.625, 0.125, 0.2893], ["Si", 0.875, 0.375, 0.2893], ["Si", 0.625, 0.625, 0.2893], ["Si", 0.875, 0.875, 0.2893], ["Si", 0.0, 0.0, 0.2479], ["Si", 0.25, 0.25, 0.2479], ["Si", 0.0, 0.5, 0.2479], ["Si", 0.25, 0.75, 0.2479], ["Si", 0.5, 0.0, 0.2479], ["Si", 0.75, 0.25, 0.2479], ["Si", 0.5, 0.5, 0.2479], ["Si", 0.75, 0.75, 0.2479], ["Si", 0.125, 0.375, 0.2066], ["Si", 0.375, 0.125, 0.2066], ["Si", 0.125, 0.875, 0.2066], ["Si", 0.375, 0.625, 0.2066], ["Si", 0.625, 0.375, 0.2066], ["Si", 0.875, 0.125, 0.2066], ["Si", 0.625, 0.875, 0.2066], ["Si", 0.875, 0.625, 0.2066], ["Si", 0.0, 0.25, 0.1653], ["Si", 0.25, 0.0, 0.1653], ["Si", 0.0, 0.75, 0.1653], ["Si", 0.25, 0.5, 0.1653], ["Si", 0.5, 0.25, 0.1653], ["Si", 0.75, 0.0, 0.1653], ["Si", 0.5, 0.75, 0.1653], ["Si", 0.75, 0.5, 0.1653], ["Si", 0.125, 0.125, 0.124], ["Si", 0.375, 0.375, 0.124], ["Si", 0.125, 0.625, 0.124], ["Si", 0.375, 0.875, 0.124], ["Si", 0.625, 0.125, 0.124], ["Si", 0.875, 0.375, 0.124], ["Si", 0.625, 0.625, 0.124], ["Si", 0.875, 0.875, 0.124], ["Si", 0.0022, 0.0023, 0.0824], ["Si", 0.2495, 0.2499, 0.0811], ["Si", 0.0018, 0.502, 0.0814], ["Si", 0.2524, 0.7451, 0.0822], ["Si", 0.5063, 0.9983, 0.0812], ["Si", 0.7541, 0.2415, 0.0823], ["Si", 0.5024, 0.4975, 0.0818], ["Si", 0.7456, 0.7511, 0.0826], ["Si", 0.1284, 0.3796, 0.0371], ["Si", 0.3788, 0.123, 0.0411], ["Si", 0.1266, 0.8738, 0.0433], ["Si", 0.3789, 0.6225, 0.0383], ["Si", 0.6233, 0.3607, 0.0427], ["Si", 0.8812, 0.1226, 0.0371], ["Si", 0.6325, 0.8751, 0.0364], ["Si", 0.868, 0.6264, 0.0422], ["Si", 0.973, 0.2857, 0.9976], ["Si", 0.2662, 0.9832, 0.0024], ["Si", 0.9865, 0.763, 0.0036], ["Si", 0.2849, 0.4721, 0.9954], ["Si", 0.4871, 0.2569, 0.9968], ["Si", 0.7885, 0.9717, 0.9942], ["Si", 0.4759, 0.7745, 0.9978], ["Si", 0.7565, 0.478, 0.0044], ["Ga", 0.9726, 0.3568, 0.6764], ["Ga", 0.7718, 0.4979, 0.634], ["O", 0.5326, 0.2024, 0.9537], ["O", 0.0457, 0.7784, 0.894], ["O", 0.4655, 0.37, 0.7919], ["O", 0.9122, 0.273, 0.8643], ["Ga", 0.6282, 0.6211, 0.7157], ["N", 0.5224, 0.7632, 0.7372], ["O", 0.0047, 0.8093, 0.6042], ["Ga", 0.2755, 0.8862, 0.6656], ["O", 0.3022, 0.2927, 0.457], ["O", 0.2535, 0.5143, 0.9472], ["O", 0.3034, 0.7126, 0.6713], ["O", 0.9596, 0.4928, 0.8104], ["O", 0.4471, 0.6229, 0.8171], ["Ga", 0.381, 0.6381, 0.5408], ["Ga", 0.0657, 0.087, 0.8001], ["Ga", 0.3112, 0.6034, 0.6271], ["O", 0.6553, 0.1757, 0.7984], ["O", 0.6604, 0.0071, 0.7299], ["Ga", 0.1587, 0.7752, 0.5814], ["Ga", 0.4056, 0.0117, 0.8605], ["O", 0.8133, 0.922, 0.8805], ["Ga", 0.4898, 0.1937, 0.7937], ["N", 0.8999, 0.8685, 0.9757], ["O", 0.3912, 0.1749, 0.8425], ["O", 0.4652, 0.2482, 0.6379], ["O", 0.9621, 0.5136, 0.6555], ["Ga", 0.0402, 0.0761, 0.6969], ["Ga", 0.4946, 0.9551, 0.7259], ["Ga", 0.3669, 0.2903, 0.5916], ["O", 0.7398, 0.2799, 0.457], ["O", 0.6265, 0.638, 0.4326], ["Ga", 0.1361, 0.65, 0.9273], ["Ga", 0.7596, 0.0048, 0.6846], ["O", 0.1661, 0.9552, 0.8166], ["Ga", 0.7611, 0.2896, 0.8332], ["Ga", 0.3827, 0.3876, 0.4944], ["O", 0.1936, 0.0612, 0.9678], ["O", 0.4908, 0.4825, 0.4601], ["O", 0.231, 0.1839, 0.5912], ["O", 0.5136, 0.9712, 0.9008], ["O", 0.9013, 0.0556, 0.8105], ["O", 0.4008, 0.6886, 0.5918], ["O", 0.0498, 0.5214, 0.8943], ["O", 0.6738, 0.0928, 0.6449], ["Ga", 0.8988, 0.5851, 0.708], ["N", 0.2851, 0.7122, 0.8991], ["O", 0.7088, 0.1649, 0.8769], ["O", 0.7635, 0.4369, 0.5224], ["Ga", 0.5044, 0.0844, 0.6362], ["O", 0.0073, 0.587, 0.5348], ["O", 0.7571, 0.8423, 0.4507], ["O", 0.3452, 0.0097, 0.5188], ["O", 0.6238, 0.4378, 0.6118], ["Ga", 0.3757, 0.8763, 0.4841], ["Ga", 0.5309, 0.4823, 0.8344], ["O", 0.2821, 0.5128, 0.5156], ["O", 0.9238, 0.1221, 0.6059], ["Ga", 0.0012, 0.359, 0.7797], ["O", 0.9646, 0.4412, 0.4596], ["Ga", 0.7763, 0.2073, 0.6187], ["Ga", 0.7663, 0.1189, 0.5322], ["O", 0.6685, 0.5162, 0.9676], ["O", 0.2924, 0.8609, 0.7319], ["N", 0.3959, 0.0859, 0.7594], ["Ga", 0.2937, 0.9503, 0.7791], ["Ga", 0.0178, 0.3535, 0.8992], ["N", 0.4582, 0.2876, 0.539], ["O", 0.6295, 0.0334, 0.5139], ["Ga", 0.7976, 0.5797, 0.8035], ["O", 0.7684, 0.5853, 0.7492], ["Ga", 0.7915, 0.1193, 0.7671], ["Ga", 0.9954, 0.0339, 0.5105], ["O", 0.5102, 0.7248, 0.9501], ["O", 0.2999, 0.3211, 0.718], ["O", 0.9106, 0.1925, 0.5113], ["Ga", 0.8627, 0.3414, 0.4872], ["Ga", 0.9253, 0.9536, 0.5906], ["Ga", 0.1195, 0.1306, 0.9264], ["O", 0.0183, 0.2612, 0.9492], ["Ga", 0.0156, 0.5287, 0.5966], ["O", 0.2531, 0.8946, 0.6081], ["O", 0.7491, 0.6779, 0.9029], ["N", 0.122, 0.6216, 0.4424], ["Ga", 0.2514, 0.2861, 0.8436], ["Ga", 0.6129, 0.3889, 0.5547], ["Ga", 0.7404, 0.8724, 0.5045], ["Ga", 0.5221, 0.7652, 0.7961], ["O", 0.5324, 0.5314, 0.5358], ["O", 0.5125, 0.5148, 0.8913], ["Ga", 0.0707, 0.2164, 0.6064], ["Ga", 0.8371, 0.5863, 0.5359], ["O", 0.4626, 0.7391, 0.5024], ["Ga", 0.2664, 0.0219, 0.5703], ["Ga", 0.6206, 0.6115, 0.9269], ["O", 0.0669, 0.219, 0.666], ["Ga", 0.1866, 0.8267, 0.8626], ["O", 0.4288, 0.9758, 0.6726], ["O", 0.127, 0.0793, 0.7444], ["O", 0.2734, 0.9539, 0.8903], ["O", 0.3537, 0.4401, 0.6223], ["O", 0.9933, 0.9726, 0.4602], ["Ga", 0.2535, 0.199, 0.7499], ["Ga", 0.7634, 0.7767, 0.86], ["Ga", 0.4854, 0.1069, 0.532], ["N", 0.8495, 0.9616, 0.5385], ["Ga", 0.5854, 0.6225, 0.4916], ["O", 0.7464, 0.611, 0.6747], ["Ga", 0.38, 0.8465, 0.9254], ["O", 0.812, 0.3309, 0.6541], ["Ga", 0.8631, 0.0876, 0.8689], ["O", 0.9815, 0.7281, 0.7068], ["O", 0.9803, 0.4267, 0.7274], ["O", 0.1075, 0.9409, 0.6718], ["Ga", 0.619, 0.097, 0.9214], ["O", 0.1343, 0.1352, 0.4282], ["O", 0.8884, 0.7016, 0.8302], ["O", 0.3869, 0.3658, 0.986], ["O", 0.7402, 0.0374, 0.9532], ["O", 0.4833, 0.9486, 0.4502], ["N", 0.1457, 0.2535, 0.7975], ["O", 0.066, 0.6711, 0.9751], ["O", 0.8506, 0.9146, 0.6489], ["O", 0.0942, 0.0054, 0.5549], ["Ga", 0.3487, 0.5497, 0.8999], ["Ga", 0.1416, 0.612, 0.5001], ["Ga", 0.9332, 0.8866, 0.9203], ["O", 0.445, 0.0572, 0.5856], ["O", 0.0271, 0.3648, 0.5904], ["O", 0.8474, 0.5761, 0.5914], ["O", 0.6679, 0.7273, 0.8174], ["N", 0.3673, 0.8797, 0.9811], ["Ga", 0.0189, 0.6123, 0.8469], ["O", 0.1655, 0.2571, 0.8906], ["O", 0.2518, 0.8271, 0.4529], ["O", 0.7029, 0.2313, 0.5691], ["Ga", 0.2826, 0.5833, 0.8106], ["O", 0.293, 0.456, 0.8506], ["O", 0.2177, 0.7402, 0.5309], ["Ga", 0.3588, 0.7018, 0.7241], ["O", 0.619, 0.1199, 0.4186], ["O", 0.1595, 0.6879, 0.8247], ["Ga", 0.9855, 0.8156, 0.6617], ["O", 0.8786, 0.0887, 0.716], ["O", 0.8524, 0.2768, 0.7821], ["O", 0.0011, 0.0396, 0.9007], ["O", 0.6981, 0.4524, 0.8293], ["Ga", 0.4027, 0.4325, 0.7397], ["O", 0.4177, 0.8909, 0.817], ["O", 0.2971, 0.5681, 0.7546], ["O", 0.867, 0.3878, 0.9873], ["N", 0.5078, 0.5011, 0.701], ["O", 0.1529, 0.6213, 0.6076], ["Ga", 0.502, 0.4121, 0.6522], ["O", 0.7264, 0.7007, 0.5156]]}, "definitions": "The barrier for holes is the channel's valence edge less the insulator's, and that for electrons is the insulator's conduction edge less the channel's. By our own rule, the glass's valence edge passes over one filled level for every 20 anions, which in oxides usually puts it 0.2 to 0.7 eV under the highest, and with nitrogen can put it further. Its conduction edge passes over up to as many empty levels that are spread over fewer than ten atoms.", "notes_on_the_results": {"why_null": "Most of this design's stacks have no gap, so charge can cross their interfaces and pin the line-up. The mean barriers are left null, as are those of each stack with no gap."}, "run_times": ["r²SCAN and HSE06 on the channel's crystal in our DFT code (8 atoms): 26 s on 16 vCPUs (Intel Xeon).", "melt, quench and vibrations of the glass with PET-MAD, 6 runs (124 atoms): 2,705 to 3,780 s each on 4 vCPUs (AMD EPYC).", "r²SCAN relaxation of the glass in our DFT code, 6 runs (124 atoms): 162 to 2,187 s each on 16 vCPUs (AMD EPYC, Intel Xeon).", "levels of the glass in our DFT code, once with HSE06 and twice with dielectric-dependent PBE0, 6 runs (124 atoms): 413 to 1,172 s each on 16 vCPUs (AMD EPYC, Intel Xeon).", "melt and quench of the insulator on the channel with PET-MAD, 10 runs (244 atoms): 578 to 1,293 s each on 16 vCPUs (AMD EPYC, Intel Xeon).", "r²SCAN relaxation of the stack in our DFT code, 10 runs (244 atoms): 137 to 355 s each on 16 vCPUs (AMD EPYC, Intel Xeon)."]}